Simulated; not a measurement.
{"formula": "ScPaS4", "space_group": "C2/m", "property": "spin–orbit splittings at the band edges", "method": {"name": "r²SCAN with spin–orbit coupling", "program": "dft", "known_error": "In our tests on 11 semiconductors with no atom heavier than tellurium, r²SCAN's split-off energies were typically 5% under the measured ones (in Carrier and Wei, arXiv:cond-mat/0403409), while its gaps are usually too narrow, and its spin splittings have had only one test against measurement (Sakano et al., arXiv:1205.3005)."}, "notes": ["The bands, and so the gap, were made self-consistent with spin–orbit coupling, with no atom moved.", "The crystal has an inversion, which with time reversal keeps every level twofold, so no band's spins are split.", "Coordinates of k are in the reciprocal axes of the conventional cell.", "The remaining notes are on the crystal's structure and ground state.", "Few compounds of Pa have been made, so a missing competing phase is likelier than usual.", "The gap in r²SCAN+rVV10 is typically 20 to 30% too narrow, by our tests.", "With spin–orbit coupling a gap in r²SCAN+rVV10 is usually too narrow, so it needn't be nearer the real one than the gap without."], "values": {"r²SCAN_gap_without_the_coupling_eV": 1.49, "r²SCAN_gap_with_the_coupling_eV": 1.38, "valence_top_at": "zone-boundary point k = (1, 0, −0.5)", "conduction_bottom_at": "zone-boundary point k = (0.5, 0.5, 0)", "valence_spin_splitting_meV": 0, "valence_spin_splitting_coefficient_α_eV_Å": 0, "conduction_spin_splitting_meV": 0, "conduction_spin_splitting_coefficient_α_eV_Å": 0}, "structure": {"cell": {"a": 13.395, "b": 3.932, "c": 6.573, "beta": 119.72}, "sites": [["Sc", "2a", 0, 0, 0], ["Pa", "2d", 0, 0.5, 0.5], ["S", "4i", 0.1211, 0, 0.7923], ["S", "4i", 0.384, 0, 0.7198]], "relaxed_in": "r²SCAN+rVV10", "starting_structure": "a calculated one from the Alexandria database"}, "ground_state": {"method": "r²SCAN+rVV10", "program": "dft", "energy_above_hull_meV_per_atom": 54, "magnetic_order": "none"}, "notes_on_the_results": {"notes": ["Without the coupling, the conduction edge at the zone-boundary point k = (0, 0, 0.5) has three levels within 394 meV. With it, the second pair of levels there lies 379 meV higher than the first, and the third 513 meV higher. The closest fit to one threefold level has a split-off energy of 301 meV. That doesn't count as a value, since they may be unrelated f levels of Pa.", "Without the coupling, the valence edge isn't a threefold level that lies clear of the other bands, so it gets no split-off energy."]}, "run_times": {"this_property": ["r²SCAN single point, 2 runs (6 atoms): 9 s (60 k-points) and 11 s (240 k-points) on 4 vCPUs (Intel Xeon Platinum 8488C).", "r²SCAN single point with band energies, 2 runs (6 atoms, 60 k-points): 9 s (bands at 21 k-points) and 10 s (bands at 114 k-points) on 4 vCPUs.", "r²SCAN+SOC single point with band energies (6 atoms, 60 k-points, with a search for the band edges over many further k-points): 9 s on 16 vCPUs (Intel Xeon).", "Together these used 5.0 vCPU-minutes."]}}